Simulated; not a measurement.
{"reaction": "In(iBu)3 → InH(iBu)2 + Me2C=CH2", "what": "β-Hydride elimination from iBu in triisobutylindium, in the gas", "ligands": {"iBu": "isobutyl"}, "about": "Each species is calculated as one uncharged molecule in vacuum, in its lowest form found, whatever its form in a real solid, liquid or vapour. Molecules are chosen to fill series, and some have never been made.", "series": ["β-Hydride elimination from iBu in M(iBu)3, in the gas", "β-Hydride elimination from X in InX3, in the gas", "β-Hydride elimination from iBu in In(iBu)Z2, in the gas"], "method": {"program": "The DFT code, in Gaussian basis sets, with all electrons and scalar relativity (X2C).", "structures": "Shapes, conformers and spins were searched with the learned potential OrbMol-v2. The lowest few of each spin were then relaxed in PBE0-D3(BJ), which also gave the harmonic vibrations. That used x2c-TZVPPall on C and H, and the energies' basis on other atoms.", "energies": "Single points on those structures, each with a search for lower electronic states, in x2c-TZVPPall (quadruple zeta from K on) with added diffuse functions, and with no counterpoise correction. Open shells are unrestricted, and so is a singlet where that lowers it. Each species has the spin that is lowest in ωB97M-V, which is the main method. ωB97M(2) is a double hybrid.", "CCSD(T)": "On restricted Hartree–Fock orbitals, in x2c-TZVPPall, plus MP2's change on going to x2c-QZVPPall with added diffuse functions. Hf to Hg instead have cc-pwCVTZ-PP and cc-pwCVQZ-PP, with core potentials. The valence is correlated, with any shells just under it, and the rest is frozen. It isn't extrapolated to a complete basis.", "thermal_terms": "An ideal gas at 1 bar, of rigid rotors with PBE0-D3(BJ)'s unscaled harmonic vibrations. The entropy of modes under about 100 cm⁻¹ is damped by Grimme's formula. Only one conformer counts, so entropies and free energies of floppy molecules are rough. All the methods share these terms, and the spin–orbit shift.", "charges_and_bond_orders": "Intrinsic charges and spin populations come from the DFT code's own form of intrinsic atomic orbitals, and bond orders are Wiberg–Mayer indices in similar orbitals.", "spin_orbit_coupling": "Its shift is that of self-consistent two-component PBE0, in a triple-zeta basis with spin–orbit core potentials on heavy atoms. A light degenerate radical has its first-order lowering instead, and a free F, Cl or Br atom has its hydride's shift plus that lowering (an atom's from the DFT code's built-in PBE atom)."}, "check_against_measurements": "This kind of step is unchecked, as the check had no such case. On 16 measured enthalpies of reductive elimination (of H2, CH4, SiH4 or a halogen, mostly from groups 13 and 14), ωB97M-V is off by a mean of 11 kJ/mol (3.7%), and passes the marks that were set beforehand.", "check_of_the_search": "Of 139 random reactions that were searched again, with 2.5 times the effort and other random starts, 0 of 263 species and 2 of 32 saddles came out over 4 kJ/mol lower. The largest fall in a barrier was 41 kJ/mol (13%). The reaction enthalpies moved by a mean of 0.1 kJ/mol (0.04%). That leaves out 1 whose repeat hadn't ended.", "products_less_reactants": {"enthalpy_at_298_K_kJ_per_mol": {"ωB97M-V": 83.2, "PBE0-D3(BJ)": 90.3, "r²SCAN-D4": 82.9, "ωB97M(2)": 86.3, "CCSD(T)": 86.2}, "agreement": "The 5 values agree on its sign. They span 7 kJ/mol, or 9% of ωB97M-V's.", "its_parts_kJ_per_mol": {"ωB97M-V electronic energy": 100.9, "spin–orbit shift": 0.0, "PBE0-D3(BJ) zero-point energy": -18.4, "heating to 298 K": 0.7}, "PBE0-D3(BJ)_entropy_at_298_K_J_per_mol_K": 166, "ωB97M-V_Gibbs_energy_at_1_bar_kJ_per_mol": {"298 K": 34, "500 K": -3, "700 K": -41}, "D3(BJ)_dispersion's_part_of_PBE0's_value_kJ_per_mol": 17.7}, "barrier": {"path": "One step, in the reactant's spin, in which a hydrogen moves from the ligand's β carbon to the centre, through a four-membered ring. No other mechanism was searched, and one may be faster.", "search": "It's the lowest found in 48 tries with the learned potential OrbMol-v2, refined in PBE0-D3(BJ). Only the potential's own saddle, which lies close by, was followed downhill to both sides.", "check_against_measurements": "This reaction counts as unchecked, as the check had too few cases like it. A check on 9 measured activation energies (of β-hydride elimination from alkyls of B, Al and Ga, and of the decay of SiH4, Si2H6 and GeH4) missed its marks, as only 5 gave a saddle in PBE0. With ωB97M-V added for such saddles, 9 of the same cases give one, and ωB97M-V is off by a mean of 10 kJ/mol (6.3%), and most on Si2H6, whose saddle lies under its products. Its changes between like molecules are 83% off, and too few are clear for a verdict.", "from_the_separate_reactants_to_the_saddle_without_tunnelling": {"enthalpy_at_298_K_kJ_per_mol": {"ωB97M-V": 125.8, "PBE0-D3(BJ)": 120.2, "r²SCAN-D4": 107.0, "ωB97M(2)": 125.2, "CCSD(T)": 125.9}, "agreement": "The 5 values agree on its sign. They span 19 kJ/mol, or 15% of ωB97M-V's.", "its_parts_kJ_per_mol": {"ωB97M-V electronic energy": 140.5, "spin–orbit shift": 0.2, "PBE0-D3(BJ) zero-point energy": -13.5, "heating to 298 K": -1.4}, "PBE0-D3(BJ)_entropy_at_298_K_J_per_mol_K": -19, "ωB97M-V_Gibbs_energy_at_1_bar_kJ_per_mol": {"298 K": 132, "500 K": 134, "700 K": 136}, "D3(BJ)_dispersion's_part_of_PBE0's_value_kJ_per_mol": -3.5}, "saddle_in_PBE0-D3(BJ)": {"imaginary_wavenumber_cm⁻¹": 806, "breaking": [{"bond": "C–H", "length_Å": 1.683, "order": 0.29}, {"bond": "In–C", "length_Å": 2.366, "order": 0.48}], "forming": [{"bond": "In–H", "length_Å": 1.869, "order": 0.53}], "moving_hydrogen's_intrinsic_charge_e": -0.14, "centre's_intrinsic_charge_e": 0.69, "atoms_Å": "In 0.000 0.000 0.000; C 2.556 1.352 -1.982; C 2.859 0.039 -1.275; C 3.488 0.294 0.085; C 1.621 -0.843 -1.174; H 1.857 1.956 -1.394; H 3.462 1.946 -2.126; H 2.102 1.182 -2.961; H 3.602 -0.495 -1.884; H 3.719 -0.641 0.599; H 4.413 0.868 -0.005; H 2.807 0.863 0.727; H 1.221 -1.057 -2.168; H 1.869 -1.805 -0.716; C -0.559 -3.177 1.307; C -0.857 -1.748 1.665; C -2.244 -1.480 2.177; C 0.199 -0.951 2.157; H -0.505 -3.758 2.235; H -1.334 -3.606 0.672; H 0.402 -3.268 0.801; H -1.280 -1.359 0.084; H -2.331 -1.917 3.178; H -3.006 -1.922 1.536; H -2.436 -0.411 2.262; H 1.193 -1.378 2.213; H -0.030 -0.156 2.856; C -1.567 2.276 -2.077; C -2.086 2.272 -0.648; C -3.303 1.370 -0.518; C -0.996 1.899 0.350; H -2.325 2.634 -2.777; H -0.684 2.911 -2.181; H -1.286 1.263 -2.389; H -2.410 3.296 -0.416; H -3.713 1.403 0.494; H -4.093 1.668 -1.211; H -3.037 0.331 -0.735; H -1.395 1.869 1.367; H -0.203 2.653 0.347"}}, "rates": {"method": "Transition-state theory for this one path, with no tunnelling or recrossing. It's capped where the step or its reverse would outrun the collisions of hard spheres 5 Å across. It's the forward rate alone, in the high-pressure limit, so a small molecule at a reactor's pressure can be far slower, and a surface far faster. The rates aren't checked against measurements, and an error of 10 kJ/mol changes one 8-fold at 300 °C. The methods share their entropies, whose error can be tenfold too, and isn't in the spread.", "200 °C": {"log10_of_the_rate_per_s": {"ωB97M-V": -1.8, "PBE0-D3(BJ)": -1.2, "r²SCAN-D4": 0.3, "ωB97M(2)": -1.7, "CCSD(T)": -1.8}, "spread_across_methods_in_powers_of_ten": 2.1, "in_ωB97M-V": {"set_by": "the saddle", "ΔH_kJ_per_mol": 126, "log10_of_the_prefactor_of_exp(−ΔH/RT)_per_s": 12.1}}, "300 °C": {"log10_of_the_rate_per_s": {"ωB97M-V": 0.8, "PBE0-D3(BJ)": 1.3, "r²SCAN-D4": 2.5, "ωB97M(2)": 0.8, "CCSD(T)": 0.8}, "spread_across_methods_in_powers_of_ten": 1.7, "in_ωB97M-V": {"set_by": "the saddle", "ΔH_kJ_per_mol": 126, "log10_of_the_prefactor_of_exp(−ΔH/RT)_per_s": 12.2}}, "400 °C": {"log10_of_the_rate_per_s": {"ωB97M-V": 2.6, "PBE0-D3(BJ)": 3.0, "r²SCAN-D4": 4.0, "ωB97M(2)": 2.6, "CCSD(T)": 2.6}, "spread_across_methods_in_powers_of_ten": 1.5, "in_ωB97M-V": {"set_by": "the saddle", "ΔH_kJ_per_mol": 126, "log10_of_the_prefactor_of_exp(−ΔH/RT)_per_s": 12.3}}}, "species": [{"species": "In(iBu)3", "name": "triisobutylindium", "formula": "C12H27In", "spin": "singlet", "starts_relaxed": {"by the learned potential": 48, "by DFT, until clearly higher": 2}, "in_PBE0-D3(BJ)": {"bonds_to_the_centre": [{"ligand": "iBu", "count": 3, "distances_Å": {"In–C": 2.19}, "bond_order": 0.82, "relaxed_force_constant_N_per_m": 167, "ligand's_intrinsic_charge_e": -0.29}], "angles_degrees": {"C–In–C": [117, 119, 125]}, "centre's_charge_e": {"intrinsic": 0.87, "Bader": 1.2}, "dipole_moment_D": 0.39, "highest_filled_level_eV": -6.34, "orbital_gap_eV": 5.49, "zero_point_energy_kJ_per_mol": 951.1, "entropy_at_298_K_J_per_mol_K": 609, "strongest_harmonic_infrared_bands_[cm⁻¹,km/mol]": [[3034, 90], [3085, 162], [3097, 117], [3111, 144], [3118, 96]], "atoms_Å": "In 0.000 0.000 0.000; C 2.112 1.074 -2.728; C 2.353 -0.281 -2.081; C 3.304 -0.149 -0.901; C 1.051 -0.958 -1.666; H 1.648 1.767 -2.019; H 3.047 1.524 -3.068; H 1.444 0.990 -3.588; H 2.849 -0.915 -2.828; H 3.473 -1.112 -0.413; H 4.273 0.253 -1.203; H 2.892 0.538 -0.149; H 0.360 -1.008 -2.515; H 1.243 -1.991 -1.359; C -0.870 -3.584 2.623; C -0.600 -2.748 1.377; C -1.687 -2.984 0.337; C -0.474 -1.266 1.712; H -1.819 -3.289 3.081; H -0.929 -4.651 2.389; H -0.085 -3.444 3.368; H 0.350 -3.089 0.947; H -2.650 -2.611 0.698; H -1.805 -4.045 0.108; H -1.462 -2.472 -0.604; H 0.302 -1.109 2.469; H -1.407 -0.902 2.158; C -1.629 2.176 -2.277; C -1.888 2.349 -0.789; C -3.040 1.462 -0.340; C -0.632 2.095 0.041; H -2.520 2.408 -2.865; H -0.819 2.824 -2.619; H -1.339 1.145 -2.508; H -2.201 3.391 -0.632; H -3.223 1.554 0.732; H -3.966 1.705 -0.866; H -2.824 0.405 -0.546; H -0.816 2.353 1.088; H 0.188 2.730 -0.306"}}, {"species": "InH(iBu)2", "name": "hydridodiisobutylindium", "formula": "C8H19In", "spin": "singlet", "starts_relaxed": {"by the learned potential": 32, "by DFT, until clearly higher": 3}, "in_PBE0-D3(BJ)": {"bonds_to_the_centre": [{"ligand": "H", "count": 1, "distances_Å": {"In–H": 1.741}, "bond_order": 0.91, "relaxed_force_constant_N_per_m": 176, "ligand's_intrinsic_charge_e": -0.19}, {"ligand": "iBu", "count": 2, "distances_Å": {"In–C": 2.174}, "bond_order": 0.85, "relaxed_force_constant_N_per_m": 178, "ligand's_intrinsic_charge_e": -0.29}], "angles_degrees": {"C–In–C": [122], "C–In–H": [119]}, "centre's_charge_e": {"intrinsic": 0.78, "Bader": 1.16}, "dipole_moment_D": 0.91, "highest_filled_level_eV": -6.64, "orbital_gap_eV": 5.48, "zero_point_energy_kJ_per_mol": 649.4, "entropy_at_298_K_J_per_mol_K": 485, "strongest_harmonic_infrared_bands_[cm⁻¹,km/mol]": [[486, 111], [1749, 384], [3031, 99], [3090, 95], [3113, 160]], "atoms_Å": "In 0.000 0.000 0.000; H -1.324 0.602 0.957; C 1.117 0.198 -3.299; C 2.026 0.853 -2.269; C 2.878 1.932 -2.928; C 1.224 1.419 -1.102; H 0.396 0.922 -3.690; H 1.683 -0.197 -4.145; H 0.552 -0.635 -2.867; H 2.706 0.083 -1.885; H 3.480 1.527 -3.746; H 2.243 2.723 -3.338; H 3.556 2.393 -2.206; H 0.561 2.216 -1.457; H 1.891 1.893 -0.373; C 2.842 -1.968 0.433; C 1.778 -2.562 -0.478; C 1.907 -4.081 -0.521; C 0.378 -2.140 -0.045; H 2.822 -0.874 0.416; H 3.846 -2.281 0.136; H 2.686 -2.290 1.467; H 1.957 -2.187 -1.492; H 2.898 -4.391 -0.861; H 1.166 -4.520 -1.192; H 1.746 -4.506 0.475; H -0.378 -2.584 -0.703; H 0.162 -2.533 0.956"}}, {"species": "Me2C=CH2", "name": "isobutene", "formula": "C4H8", "smiles": "C=C(C)C", "spin": "singlet"}], "run_times": ["search over shapes, conformers and spins, with the learned potential OrbMol-v2, 3 runs (12 to 40 atoms): 18 to 406 s each on 4 vCPUs (AMD EPYC, Intel Xeon).", "PBE0-D3(BJ) relaxations and vibrations, in the DFT code, 2 runs (28 to 40 atoms): 395 to 660 s each on 16 vCPUs (AMD EPYC).", "single points in four functionals, with PBE0's charges and bond orders, in the DFT code, 3 runs (28 to 40 atoms): 161 to 351 s each on 16 vCPUs (AMD EPYC, Intel Xeon).", "PBE0-D3(BJ) relaxations and vibrations, in the DFT code (12 atoms): 16 s on 4 vCPUs (AMD EPYC).", "single points in four functionals, with PBE0's charges and bond orders, in the DFT code (12 atoms): 53 s on 4 vCPUs (AMD EPYC).", "PBE0 single points without and with spin–orbit coupling, in the DFT code, 2 runs (40 atoms): 30 to 36 s each on 16 vCPUs (AMD EPYC, Intel Xeon).", "CCSD(T) in a triple-zeta basis, and MP2 in a quadruple-zeta one, in the DFT code, 3 runs (28 to 40 atoms): 33 to 86 s each on one H200.", "PBE0 single points without and with spin–orbit coupling, in the DFT code (28 atoms): 27 s on 8 vCPUs (AMD EPYC).", "PBE0 single points without and with spin–orbit coupling, in the DFT code (12 atoms): 4 s on 4 vCPUs (AMD EPYC).", "CCSD(T) in a triple-zeta basis, and MP2 in a quadruple-zeta one, in the DFT code (12 atoms): 16 s on 8 vCPUs (AMD EPYC).", "search for the saddle point, with the learned potential OrbMol-v2 (40 atoms): 1,544 s on 4 vCPUs (AMD EPYC).", "PBE0-D3(BJ) saddle search and vibrations, in the DFT code (40 atoms): 300 s on 16 vCPUs (AMD EPYC)."]}